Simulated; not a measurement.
{"formula": "Dy2Fe12P7", "space_group": "Pm", "property": "plasma frequency and Fermi velocity", "method": {"name": "r²SCAN", "program": "Our DFT code and BoltzTraP2 26.3.1", "known_error": "In our tests on 28 metals, its plasma frequencies missed the measured ones by 13% in the median and were mostly too high, most of all in the magnets Fe and FeSn, at 1.7 and 2.6 times the measured."}, "notes": ["BoltzTraP2 interpolated the bands from 1616 irreducible k-points. The sums over the Fermi surface are at 300 K, without spin–orbit coupling. The plasma frequency is Drude's, unscreened. All electrons are taken to have one mean free path λ, which isn't calculated. Correlations that make electrons heavier are left out.", "These are the figures of the magnetic order that is given, and can change much with that order.", "The remaining notes are on the crystal's structure and ground state.", "Dy is calculated as trivalent, with its 4f electrons held in the core, so their moment and levels are left out. Its PAW file is pslibrary's, regenerated with an added f projector that was set by agreement with VASP.", "r²SCAN puts the magnetic metals Cr, Fe and Co too low in energy beside many of their compounds, so one that has been made can seem unstable, most of all where that element is among its competing phases.", "r²SCAN can give a metal moments that are too large, or that the real one lacks, and can choose the wrong order."], "caution": "The crystal's structure or ground state is in some doubt; see the notes after the results.", "structure": {"cell": {"a": 9.249, "b": 3.56, "c": 9.404, "beta": 119.4}, "sites": [["Dy", "1a", 0, 0, 0], ["Dy", "1b", 0.3293, 0.5, 0.6616], ["Fe", "1a", 0.0895, 0, 0.7091], ["Fe", "1a", 0.2842, 0, 0.3764], ["Fe", "1a", 0.3984, 0, 0.1699], ["Fe", "1a", 0.6078, 0, 0.8974], ["Fe", "1a", 0.7854, 0, 0.6094], ["Fe", "1a", 0.823, 0, 0.217], ["Fe", "1b", 0.0515, 0.5, 0.2848], ["Fe", "1b", 0.2321, 0.5, 0.9422], ["Fe", "1b", 0.5334, 0.5, 0.424], ["Fe", "1b", 0.5773, 0.5, 0.1314], ["Fe", "1b", 0.7071, 0.5, 0.764], ["Fe", "1b", 0.8881, 0.5, 0.472], ["P", "1a", 0.075, 0, 0.4559], ["P", "1a", 0.3725, 0, 0.9196], ["P", "1a", 0.539, 0, 0.617], ["P", "1a", 0.6678, 0, 0.3397], ["P", "1b", 0.2606, 0.5, 0.2022], ["P", "1b", 0.7817, 0.5, 0.0412], ["P", "1b", 0.9541, 0.5, 0.752]], "relaxed_in": "r²SCAN", "starting_structure": "a calculated one from the Materials Project"}, "values": {"plasma_frequency_eV": 1.18, "rms_fermi_velocity_1e5_m_per_s": 1.15, "resistivity_times_mean_free_path_1e-16_ohm_m2": 44.2, "lowest_plasma_frequency_eV": 1.11, "highest_plasma_frequency_eV": 1.27, "resistivity_times_mean_free_path_along_best_axis_1e-16_ohm_m2": 39.0, "resistivity_times_mean_free_path_along_worst_axis_1e-16_ohm_m2": 47.7, "spin_polarisation_of_current_percent": 17}, "ground_state": {"method": "r²SCAN", "program": "our DFT code", "energy_above_hull_meV_per_atom": 29, "magnetic_order_without_4f_moments": "ferrimagnetic", "kind_of_order_is_decided_in_this_method": false}, "notes_on_the_results": {"notes": ["The plasma frequency is 1.27 eV at 18° from c, 1.15 along b and 1.11 at 18° from the normal to the bc plane, with a root mean square of 1.18.", "The resistivity times λ is 39.0 × 10⁻¹⁶ Ω m² at 19° from c, 47.1 at 19° from the normal to the bc plane and 47.7 along b, with a harmonic mean of 44.2.", "The mean plasma frequency is 0.90 eV for the majority spin and 0.76 eV for the minority spin, which add in squares. In these sums the two spins have 0.25 and 0.27 states per eV and atom, with root-mean-square velocities of 1.27 and 1.03 × 10⁵ m/s. With one relaxation time, the current's spin polarisation is 17%, in favour of the majority spin.", "The remaining notes are on the crystal's structure and ground state.", "The crystal's relaxation began in space group P-6 with 21 atoms in the primitive cell, and didn't keep that symmetry.", "A non-collinear magnetic order, of which none was calculated, is likely to be lower."]}, "run_times": {"this_property": ["Our DFT code, r²SCAN single point with band energies, 11 runs (21 atoms, 504 k-points, spin-polarised): from 2.6 min (bands at 80 k-points) to 5.1 min (bands at 404 k-points) on 16 vCPUs (AMD EPYC), summing to 46 min.", "BoltzTraP2, band interpolation and Boltzmann transport, 4 runs (21 atoms): from 5 s (17 bands, 80 irreducible k-points) to 14 s (19 bands, 1,616 irreducible k-points) on 4 vCPUs (AMD EPYC), summing to 32 s.", "Together these used 12 vCPU-hours."]}}